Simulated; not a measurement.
{"material": "amorphous SiO₂/largely crystalline HfO₂ with an oxide layer of 75% Mo and 25% Sc", "family": "dipole layers between amorphous silica and largely crystalline hafnia", "design": {"dopant": "Sc", "codopant": "Mo", "share": 75}, "added_cations_1e14_per_cm2": {"Mo": 5.44, "Sc": 1.81}, "method": "Learned potentials made this structure. NEP89 quenched the two films, and PET-MAD relaxed them, and then, with every mass set to 25 u, melted the middle of the stack at 5000 K, held it at 3200 K for 4.5 ps, cooled it to 1400 K in 9 ps and then to 100 K, and relaxed it. r²SCAN at 500 eV (PAW, Γ point, dipole correction) then relaxed it for up to 12 steps, towards 0.12 eV/Å. Atoms tagged 0 stayed where the potentials put them, and those tagged 2 moved as one body. The undoped stacks' and crystalline oxides' values were calculated beforehand in the DFT code, with the same PAW files. A threshold shift is the vacuum step of a blank, which is the same stack with a layer of HfO₂, less this stack's.", "check_against_measurements": "This method missed its check: for six elements, differences between mean shifts were 0.32 V off, where 0.25 was allowed and predicting no change gives 0.44. That supports a large change's direction, and not its size. The other quantities are unchecked. No measured shift was compared for Mo. Measured with Sc alone, in other stacks: −0.05 V for a whole film of its oxide, with fixed charge taken out (Adachi et al., ECS Transactions 11(4), 157, 2007).", "limits": "There is no silicon channel, gate metal or fixed charge, and the layer was put at the interface by hand. The potentials have no explicit long-range electrostatics. PET-MAD's energies favour large dipoles more than r²SCAN's do, so it probably exaggerates differences between layers. The slab's free faces can set its gap. The melt's height is fixed by an assumed volume for each oxide, which the added thickness mostly repeats.", "note": "This is one small glass. Its step scatters from glass to glass by 0.6 to 1.2 V, depending on the layer, so only the mean of many is a prediction. A state's shares are as the DFT code divides it among the atoms, and another division would give other shares.", "zero_of_the_shifts": "The blank only adds HfO₂ to HfO₂, which should shift nothing, yet its vacuum step lies 0.26 ± 0.05 V from that of the stack with no layer, for an unknown cause. So the zero of these shifts is unsure by about that much, and those from the blank were mostly more negative than the measured ones. This layer's mean shift is negative from the blank and positive from the stack with no layer, so the calculation doesn't show which way it moves a threshold.", "threshold_shift_of_all_cells_V": {"mean": -0.142, "standard_error": 0.07, "cells": 127, "mean_from_the_stack_with_no_layer": 0.121}, "r2SCAN": {"vacuum_step_hafnia_less_silica_eV": 0.204, "slab_gap_eV": 0.653, "highest_filled_state_shares": {"O": 0.95, "Si": 0.0, "Hf": 0.04, "Sc": 0.0, "Mo": 0.0}, "lowest_empty_state_shares": {"O": 0.39, "Si": 0.03, "Hf": 0.0, "Sc": 0.0, "Mo": 0.58}, "threshold_shift_V": -1.665, "largest_force_left_eV_per_angstrom": 0.081, "dopants": {"Mo": {"effective_coordination_number": 4.02, "oxygen_bond_angstrom": 1.798, "share_of_its_oxygens_on_Si": 0.3, "share_of_its_oxygens_on_Hf": 0.41}, "Sc": {"effective_coordination_number": 5.66, "oxygen_bond_angstrom": 2.095, "share_of_its_oxygens_on_Si": 0.17, "share_of_its_oxygens_on_Hf": 0.58}}, "Si_O_Si_bridges": 43, "oxygens_on_one_Si": 10, "O_O_bonds": 0}, "structure_from_the_learned_potentials": {"cell_angstrom": [10.5, 10.5, 30.0], "elements": "O Si O O O O O O O O O O O Si Si Si O O Si Si O O O O Si Si O Si Si O Si O Si O O O O Si O Si Si O O O Si O O O O O Si O O O O O O O Si O Si O Si O O Si Si Si Si O O O Hf O O Hf Hf O O O O O O O O O O O O Hf O O O Hf O Hf O O O O O O Hf O Hf O O Hf Hf Hf O O Hf O O O Hf Hf O O O O Hf O Hf Hf O Hf O Hf O Hf O O Hf Hf O O O Hf O O O Hf O O O O O Sc O O O O O O O O O Mo O O Mo O Mo Mo O O Mo O Mo O Sc", "tags": "01100111000100001100110111110001100100111000001010010110000111100011001111121122222111212221111211212221112211212222112211212122112221122211121211111111111111111111111111111", "positions_angstrom": [[9.02, 7.674, 5.918], [4.922, 5.302, 13.952], [2.894, 5.336, 10.461], [6.569, 7.898, 8.528], [5.704, 0.952, 7.569], [2.736, 7.927, 10.868], [5.805, 6.283, 12.982], [2.674, 1.543, 9.771], [7.184, 9.766, 5.98], [5.627, 4.313, 5.352], [6.888, 3.154, 7.236], [2.188, 0.11, 11.985], [9.786, 10.264, 5.877], [10.114, 6.482, 6.256], [3.222, 9.884, 6.198], [6.782, 3.162, 5.608], [6.53, 9.842, 12.682], [7.576, 4.656, 11.661], [4.653, 4.762, 6.617], [9.652, 3.538, 5.892], [5.938, 6.288, 10.367], [9.984, 5.521, 12.181], [3.261, 10.345, 7.75], [5.686, 2.63, 9.583], [6.786, 6.079, 11.756], [3.352, 4.385, 11.75], [0.633, 6.637, 10.223], [9.136, 4.212, 11.551], [9.175, 4.836, 8.514], [6.327, 1.685, 5.118], [5.993, 0.391, 6.046], [7.322, 9.909, 10.197], [1.782, 9.229, 11.207], [0.166, 2.249, 5.751], [3.303, 5.57, 6.193], [10.244, 1.313, 14.315], [5.41, 5.811, 7.583], [2.508, 6.942, 6.61], [8.038, 7.155, 12.048], [5.527, 2.427, 11.155], [7.794, 8.754, 9.192], [2.224, 7.022, 8.202], [3.272, 8.268, 6.118], [9.987, 6.098, 7.848], [8.67, 9.215, 6.408], [1.891, 0.118, 5.576], [8.948, 7.828, 9.928], [4.352, 3.371, 7.454], [6.922, 1.724, 11.509], [10.084, 5.055, 5.446], [0.534, 0.724, 6.28], [9.606, 4.235, 9.981], [1.067, 7.062, 5.898], [1.486, 9.719, 9.716], [1.135, 3.644, 15.158], [8.748, 9.251, 8.03], [8.274, 3.358, 5.036], [9.363, 3.619, 7.476], [5.638, 2.512, 8.042], [4.442, 1.324, 11.669], [7.429, 0.173, 11.627], [7.592, 1.501, 14.079], [9.022, 1.541, 13.299], [4.597, 10.316, 5.478], [0.81, 0.624, 7.91], [6.348, 6.304, 8.783], [2.851, 1.5, 11.401], [2.23, 6.713, 9.854], [2.168, 0.381, 8.799], [7.698, 5.417, 8.778], [6.674, 4.768, 16.777], [2.43, 3.01, 11.86], [0.225, 7.668, 19.608], [5.367, 3.502, 19.402], [7.139, 8.936, 21.322], [1.91, 0.783, 24.531], [1.929, 10.279, 20.901], [5.408, 0.914, 19.142], [3.659, 7.181, 24.963], [3.659, 9.988, 24.903], [7.158, 9.99, 24.911], [7.161, 1.932, 24.962], [3.66, 4.739, 24.908], [8.917, 1.378, 19.329], [7.216, 3.632, 21.248], [0.11, 6.167, 21.073], [8.9, 4.786, 22.955], [1.853, 6.484, 19.318], [8.908, 7.507, 23.147], [8.909, 0.785, 24.533], [5.408, 10.034, 22.95], [2.018, 9.003, 19.354], [3.461, 5.161, 13.161], [5.38, 10.198, 20.834], [0.24, 8.855, 21.271], [1.91, 6.033, 24.536], [3.745, 6.145, 20.982], [5.455, 8.778, 19.377], [8.898, 10.034, 22.949], [10.424, 3.622, 21.143], [7.157, 4.741, 24.917], [5.408, 4.785, 22.954], [5.411, 0.784, 24.535], [3.725, 4.658, 17.491], [5.423, 4.946, 20.829], [7.083, 0.927, 20.951], [3.659, 1.929, 24.961], [0.16, 3.37, 23.435], [0.2, 2.338, 19.553], [1.95, 5.1, 20.813], [1.907, 4.781, 22.953], [0.565, 8.723, 17.436], [3.661, 8.619, 23.432], [1.91, 2.255, 23.144], [5.41, 7.506, 23.15], [1.907, 10.03, 22.948], [7.175, 7.715, 19.605], [8.85, 5.033, 20.821], [0.157, 9.989, 24.901], [0.16, 7.181, 24.961], [3.696, 3.672, 21.322], [8.894, 3.282, 15.501], [0.16, 8.618, 23.431], [8.314, 4.095, 18.93], [7.16, 3.375, 23.438], [8.866, 10.382, 20.836], [7.161, 7.183, 24.964], [3.66, 3.37, 23.435], [7.15, 6.228, 21.008], [7.076, 2.312, 19.361], [0.161, 1.93, 24.96], [8.908, 6.036, 24.538], [5.412, 2.257, 23.149], [3.866, 7.337, 17.532], [5.075, 0.72, 17.134], [5.411, 6.034, 24.539], [8.91, 2.258, 23.147], [0.158, 4.74, 24.906], [3.658, 8.923, 21.327], [3.642, 2.436, 19.459], [5.578, 6.131, 19.029], [1.91, 7.504, 23.146], [3.598, 0.953, 20.879], [7.159, 8.624, 23.435], [0.201, 0.898, 21.077], [5.7, 3.953, 14.24], [6.062, 9.622, 15.78], [7.358, 7.209, 17.506], [0.054, 2.806, 17.589], [6.847, 2.878, 15.42], [4.746, 6.128, 15.339], [9.45, 5.654, 16.489], [0.985, 0.765, 16.426], [4.894, 3.862, 11.538], [3.694, 1.981, 17.52], [8.879, 8.942, 19.431], [1.664, 0.92, 19.018], [8.947, 0.332, 12.161], [1.929, 3.551, 19.496], [0.007, 2.575, 15.787], [5.138, 1.427, 15.093], [4.11, 9.662, 13.905], [9.824, 7.206, 11.4], [0.437, 8.554, 11.986], [4.8, 5.909, 17.2], [5.598, 10.358, 14.255], [3.328, 9.836, 17.003], [6.729, 1.939, 17.276], [8.149, 5.579, 17.538], [9.385, 2.899, 12.402], [1.664, 10.093, 17.541], [9.025, 6.418, 19.183], [3.638, 7.623, 19.612]]}, "structure_after_r2SCAN": {"cell_angstrom": [10.5, 10.5, 30.0], "elements": "O Si O O O O O O O O O O O Si Si Si O O Si Si O O O O Si Si O Si Si O Si O Si O O O O Si O Si Si O O O Si O O O O O Si O O O O O O O Si O Si O Si O O Si Si Si Si O O O Hf O O Hf Hf O O O O O O O O O O O O Hf O O O Hf O Hf O O O O O O Hf O Hf O O Hf Hf Hf O O Hf O O O Hf Hf O O O O Hf O Hf Hf O Hf O Hf O Hf O O Hf Hf O O O Hf O O O Hf O O O O O Sc O O O O O O O O O Mo O O Mo O Mo Mo O O Mo O Mo O Sc", "tags": "01100111000100001100110111110001100100111000001010010110000111100011001111121122222111212221111211212221112211212222112211212122112221122211121211111111111111111111111111111", "positions_angstrom": [[9.02, 7.674, 5.918], [4.928, 5.416, 13.968], [2.903, 5.338, 10.456], [6.569, 7.898, 8.528], [5.704, 0.952, 7.569], [2.741, 7.935, 10.874], [5.785, 6.409, 12.969], [2.662, 1.552, 9.76], [7.184, 9.766, 5.98], [5.627, 4.313, 5.352], [6.888, 3.154, 7.236], [2.193, 0.12, 11.968], [9.786, 10.264, 5.877], [10.114, 6.482, 6.256], [3.222, 9.884, 6.198], [6.782, 3.162, 5.608], [6.602, 9.874, 12.774], [7.575, 4.741, 11.661], [4.653, 4.762, 6.617], [9.652, 3.538, 5.892], [5.945, 6.32, 10.365], [9.987, 5.567, 12.178], [3.261, 10.345, 7.75], [5.735, 2.647, 9.575], [6.778, 6.157, 11.77], [3.384, 4.396, 11.757], [0.642, 6.657, 10.219], [9.118, 4.261, 11.558], [9.175, 4.836, 8.514], [6.327, 1.685, 5.118], [5.993, 0.391, 6.046], [7.397, 9.864, 10.264], [1.783, 9.238, 11.209], [0.166, 2.249, 5.751], [3.303, 5.57, 6.193], [10.288, 1.451, 14.317], [5.41, 5.811, 7.583], [2.508, 6.942, 6.61], [8.057, 7.226, 12.051], [5.545, 2.422, 11.145], [7.807, 8.739, 9.205], [2.224, 7.022, 8.202], [3.272, 8.268, 6.118], [9.987, 6.098, 7.848], [8.67, 9.215, 6.408], [1.891, 0.118, 5.576], [8.937, 7.731, 9.881], [4.352, 3.371, 7.454], [6.934, 1.715, 11.502], [10.084, 5.055, 5.446], [0.534, 0.724, 6.28], [9.605, 4.269, 9.988], [1.067, 7.062, 5.898], [1.495, 9.71, 9.707], [1.194, 3.835, 15.105], [8.748, 9.251, 8.03], [8.274, 3.358, 5.036], [9.363, 3.619, 7.476], [5.638, 2.512, 8.042], [4.45, 1.32, 11.614], [7.47, 0.174, 11.69], [7.598, 1.563, 14.107], [9.039, 1.611, 13.34], [4.597, 10.316, 5.478], [0.81, 0.624, 7.91], [6.348, 6.304, 8.783], [2.859, 1.512, 11.394], [2.241, 6.716, 9.861], [2.168, 0.381, 8.799], [7.698, 5.417, 8.778], [6.734, 4.988, 16.714], [2.457, 3.023, 11.859], [0.132, 7.99, 19.678], [5.321, 3.763, 19.468], [7.086, 9.27, 21.328], [1.842, 1.145, 24.558], [1.839, 10.654, 20.94], [5.378, 1.169, 19.158], [3.591, 7.544, 24.99], [3.591, 10.351, 24.93], [7.09, 10.353, 24.938], [7.093, 2.294, 24.988], [3.592, 5.102, 24.936], [8.857, 1.657, 19.339], [7.164, 3.969, 21.275], [0.072, 6.529, 21.137], [8.832, 5.148, 22.982], [1.763, 6.817, 19.324], [8.841, 7.87, 23.174], [8.841, 1.148, 24.56], [5.34, 10.396, 22.977], [1.901, 9.348, 19.399], [3.491, 5.209, 13.14], [5.322, 10.484, 20.856], [0.145, 9.233, 21.307], [1.842, 6.396, 24.562], [3.749, 6.479, 20.853], [5.387, 9.005, 19.42], [8.831, 10.397, 22.976], [10.373, 3.977, 21.165], [7.09, 5.104, 24.944], [5.341, 5.148, 22.981], [5.343, 1.146, 24.562], [3.762, 4.904, 17.628], [5.4, 5.253, 20.855], [7.019, 1.257, 20.996], [3.592, 2.292, 24.988], [0.093, 3.732, 23.462], [0.092, 2.697, 19.554], [1.908, 5.432, 20.822], [1.839, 5.144, 22.98], [0.528, 9.084, 17.426], [3.594, 8.982, 23.459], [1.843, 2.617, 23.171], [5.342, 7.869, 23.177], [1.839, 10.392, 22.975], [7.146, 8.012, 19.619], [8.801, 5.369, 20.875], [0.09, 10.352, 24.928], [0.093, 7.544, 24.988], [3.619, 4.034, 21.335], [8.933, 3.475, 15.356], [0.092, 8.981, 23.458], [8.346, 4.366, 18.986], [7.092, 3.737, 23.465], [8.809, 10.705, 20.868], [7.093, 7.546, 24.991], [3.593, 3.733, 23.462], [7.087, 6.572, 21.066], [7.032, 2.602, 19.408], [0.094, 2.293, 24.987], [8.84, 6.398, 24.565], [5.344, 2.62, 23.176], [3.984, 7.558, 17.581], [5.037, 1.005, 17.175], [5.343, 6.397, 24.566], [8.842, 2.621, 23.174], [0.091, 5.102, 24.933], [3.577, 9.271, 21.341], [3.571, 2.773, 19.466], [5.834, 6.261, 18.925], [1.842, 7.866, 23.173], [3.526, 1.291, 20.864], [7.091, 8.986, 23.462], [0.132, 1.287, 21.104], [5.77, 4.1, 14.2], [6.097, 9.84, 15.912], [7.469, 7.519, 17.47], [0.015, 3.082, 17.533], [6.91, 3.087, 15.456], [4.706, 6.232, 15.344], [9.481, 5.824, 16.594], [1.053, 1.074, 16.385], [4.914, 3.863, 11.52], [3.653, 2.262, 17.532], [8.826, 9.256, 19.454], [1.543, 1.249, 19.012], [8.988, 0.393, 12.201], [1.851, 3.873, 19.514], [0.05, 2.795, 15.753], [5.204, 1.639, 15.128], [4.216, 9.901, 13.972], [9.824, 7.222, 11.386], [0.42, 8.576, 11.972], [4.86, 6.105, 17.233], [5.721, 10.55, 14.359], [3.332, 10.086, 17.135], [6.702, 2.229, 17.31], [8.128, 5.848, 17.577], [9.359, 2.946, 12.382], [1.644, 10.418, 17.572], [8.972, 6.722, 19.253], [3.494, 8.017, 19.599]]}, "run_times": ["melt and quench of 2 cells with the learned potential PET-MAD, 64 runs (173 atoms): 3,276 to 6,754 s each on 4 vCPUs (AMD EPYC).", "r²SCAN relaxation, 128 runs (173 atoms): 110 to 1,056 s each on 16 vCPUs (AMD EPYC, Intel Xeon).", "HSE06 single point, 4 runs (173 atoms): 512 to 878 s each on 16 vCPUs (AMD EPYC, Intel Xeon)."]}